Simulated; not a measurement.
{"property": "XPS core-level shifts at a defect", "host": "β-Ga₂O₃", "formula": "Ga2O3", "space_group": "C2/m", "defect": "Mg on a site of Ga next to an interstitial Ga", "symbol": "Mg_Ga–Ga_i(0)", "charge": 0, "series": ["Core-level shifts of Mg in β-Ga₂O₃", "Core-level shifts of the host's atoms around a guest on a site of Ga next to an interstitial Ga in β-Ga₂O₃"], "method": "Every value is calculated by DFT, and not measured, in the plane-wave PAW program VASP 6.6.1. The cell has 170 sites, on a lattice from r²SCAN in our DFT code, with one mean-value k-point, a cutoff of 410 eV, a finer grid for the density than usual and the PAW files Ga_d_GW, Mg_GW and O. The start is the lowest state of this charge in an earlier search of many sites, shapes and spins, in r²SCAN and HSE06. Its relaxation is in the meta-GGA r²SCAN, as a closed shell. That state's bonds, charges and core levels are used to choose at most three atoms, within 5.5 Å of the defect. On that structure, r²SCAN, the screened hybrid HSE06 and the GGA PBEsol give each one's binding energy as the difference of two total energies (ΔSCF), without and with a whole core hole. Its electron leaves the cell, the valence electrons relax, and the atoms and the other core electrons are held. The hole has no spin, and there is no spin–orbit coupling. Such an energy holds a constant of the PAW file, so only its shift is given, from a reference in the same supercell. Our own code aligns each cell with the perfect one by its far atoms' core levels, and takes out the potential of a charged defect's images, as Kumagai and Oba's point charges (Phys. Rev. B 89, 195205) in the crystal's calculated static permittivity. Bader charges are from critic2, with the smooth valence density summed in the whole density's basins, so they can differ from all-electron ones. The warm-ups start from neutral atoms' density, which in a charged cell draws a harmless warning from VASP's mixer (BRMIX).", "definitions": "A positive shift is to a higher binding energy. It's that between two peaks of one sample, with one Fermi level, in the limit of few defects. A defect that moves the Fermi level also moves all the peaks together, which isn't counted. A charged defect's own potential is counted, with no screening by free carriers or by a nearby defect of the other sign. The initial-state part is from the Kohn–Sham core level in the ground state, and the screening part is the rest, which is negative where the electrons screen the hole better than at the reference. The final state is the one that an SCF with a closed shell reached, and there are no satellites, widths or intensities. Few atoms lie beside a dilute defect, so a shift doesn't show that its peak could be seen. A small v is a vacancy.", "lab_check": "This method missed its lab check, whose mark was a mean miss of 25%. On 36 shifts of a host's atom with one or two known bonds changed, r²SCAN's mean miss was 0.63 eV, or 56% of the measured shifts' mean size (59% in HSE06 and 52% in PBEsol). Of the 34 that were measured at 0.3 eV or more, it gave 33 the right sign and 1 almost no shift, but it gave the smaller shift of Si–H in silicon the wrong sign. All are lines of O, C, Si, Ge or As, so no metal's line was checked, and none was measured at a lone defect in a bulk crystal. They are of the same bond at a surface, at an interface or in a film, where its strain, screening and charge differ. Our shift was too large in 13 of the 14 where our defect was charged (mostly O–H), and too small in 15 of the 22 where it was neutral. On 6 shifts between two forms of a guest, mostly in heavily doped or implanted samples, r²SCAN's mean miss was 2.55 eV (89%), with every sign right. Most of that miss is from two shifts in SiO₂ between forms of opposite charge, which it made about 2.5 times too large.", "known_error": "In our tests in r²SCAN, a cell about twice as large moved 35 shifts at 16 charged defects by a mean 0.02 eV (1.5% of their mean size) and at most 0.08, and 12 shifts at 6 neutral ones by a mean 0.04 eV (6%) and at most 0.15, at a deep defect in silicon. A cutoff of 600 eV with harder PAW files for the light elements moved 20 shifts by a mean 0.01 eV (0.7%). Like atoms' core levels in the perfect cells differ by up to 0.04 eV, and mostly by under 0.01, so a shift of under 0.1 eV means little. Searching 61 defects again, with three times the random moves, found a lower state at 7 of their 183 stable charges (4%).", "notes": ["In our test on one pair of gas molecules, the frozen core of this PAW file for Mg made the Mg 2p shift 13% larger than all-electron ΔSCF's in PySCF."], "lines": [{"line": "Mg 2p", "atom": "Mg2", "which": "the defect's own Mg", "neighbours_in_r²SCAN": "6 O at 1.90 to 2.24 Å and 1 Ga at 2.56 Å", "Bader_charge_in_r²SCAN_e": 1.68, "against": "the line of Mg_Ga(-1) in the same crystal", "shift_eV": {"r²SCAN": 1.1, "HSE06": 1.11, "PBEsol": 1.05}, "agreement_between_methods": "The three methods agree on the sign. They span 0.06 eV, or 6% of their mean size.", "parts_in_r²SCAN_eV": {"initial_state": 1.18, "screening": -0.08}, "alignment_and_images_included_in_r²SCAN_eV": 0.41, "reference_sites_in_r²SCAN": [{"neighbours": "6 O at 1.99 to 2.14 Å", "Bader_charge_e": 1.69}]}, {"line": "Ga 2p", "atom": "Ga1", "which": "part of the defect itself, on no site of Ga's own or sharing one", "neighbours_in_r²SCAN": "3 O at 1.79 to 1.94 Å, 1 Ga at 2.22 Å and 1 Mg at 2.56 Å", "Bader_charge_in_r²SCAN_e": 1.21, "against": "the mean line of Ga's sites in the perfect crystal", "shift_eV": {"r²SCAN": -0.63, "HSE06": -0.73, "PBEsol": -0.5}, "agreement_between_methods": "The three methods agree on the sign. They span 0.23 eV, or 37% of their mean size.", "parts_in_r²SCAN_eV": {"initial_state": 0.07, "screening": -0.7}, "alignment_and_images_included_in_r²SCAN_eV": 0.08, "reference_sites_in_r²SCAN": [{"share": 0.5, "neighbours": "4 O at 1.84 to 1.87 Å", "Bader_charge_e": 1.91, "shift_from_the_mean_eV": 0.04}, {"share": 0.5, "neighbours": "6 O at 1.94 to 2.08 Å", "Bader_charge_e": 2.0, "shift_from_the_mean_eV": -0.04}]}, {"line": "O 1s", "atom": "O10", "which": "the O whose bonds the defect changes most, or one of several such, which is on or near a site of its own, 2.2 Å from the nearest part of the defect", "neighbours_in_r²SCAN": "3 Ga at 1.91 to 1.93 Å and 1 Mg at 2.23 Å", "Bader_charge_in_r²SCAN_e": -1.33, "against": "the line of O on the same kind of site in the perfect crystal", "shift_eV": {"r²SCAN": -0.85, "HSE06": -0.89, "PBEsol": -0.73}, "shift_from_the_mean_line_of_all_its_sites_eV": {"r²SCAN": -0.74, "HSE06": -0.79, "PBEsol": -0.62}, "agreement_between_methods": "The three methods agree on the sign. They span 0.16 eV, or 19% of their mean size.", "parts_in_r²SCAN_eV": {"initial_state": -0.73, "screening": -0.12}, "alignment_and_images_included_in_r²SCAN_eV": 0.08, "reference_sites_in_r²SCAN": [{"is_this_atom's": true, "share": 0.33, "neighbours": "4 Ga at 1.87 to 2.08 Å", "Bader_charge_e": -1.31, "shift_from_the_mean_eV": 0.1}, {"share": 0.33, "neighbours": "3 Ga at 1.84 to 1.94 Å", "Bader_charge_e": -1.3, "shift_from_the_mean_eV": 0.12}, {"share": 0.33, "neighbours": "3 Ga at 1.84 to 1.94 Å", "Bader_charge_e": -1.3, "shift_from_the_mean_eV": -0.22}]}], "structure_in_r²SCAN": {"shape": "One Ga lies between the sites, with 3 O at 1.79 to 1.94 Å, 1 Ga at 2.22 Å and 1 Mg at 2.56 Å. One Mg lies 0.41 Å from a 6-fold site of Ga, with 6 O at 1.90 to 2.24 Å and 1 Ga at 2.56 Å. Those two atoms are 2.56 Å apart. Of the host's other atoms, these have drawn apart: Ga–O from 1.83 to 2.96 Å. The site of Ga that holds Mg is of kind 2 of 2, which has 6 O at 1.94 to 2.08 Å in the perfect crystal.", "largest_force_eV_per_Å": 0.02, "triplet_above_the_closed_shell_at_this_structure_and_k_point_eV": 1.7, "nearest_and_most_shifted_atoms": {"columns": "atom, x, y and z (Å from the defect's middle), Bader charge (e), and initial-state shift (eV; Ga 2p, Mg 2p and O 1s) from its own site in the perfect crystal, or for one of the defect's own atoms from its reference", "rows": ["Ga1 0.952 0.013 -0.853 +1.21 +0.07", "Mg2 -0.951 -0.013 0.853 +1.68 +1.18", "O3 1.929 0.003 -2.354 -1.30 -0.44", "O4 -2.723 -0.006 0.159 -1.36 -0.67", "O5 -0.349 1.432 -0.748 -1.33 +0.57", "O6 -0.333 -1.433 -0.730 -1.34 +0.57", "O7 -0.911 1.620 1.996 -1.36 -0.29", "O8 -0.910 -1.636 2.009 -1.36 -0.30", "Ga9 2.706 0.013 0.506 +1.41 +0.01", "O10 1.137 -0.019 1.631 -1.33 -0.73", "Ga11 -0.893 1.540 -2.546 +1.89 +0.25", "Ga12 -0.894 -1.562 -2.521 +1.89 +0.25", "Ga13 -0.691 -3.023 0.573 +2.00 +0.20", "O14 -3.187 0.003 2.922 -1.31 +0.07", "Ga15 -0.696 3.012 0.552 +2.00 +0.18", "Ga16 0.941 1.478 2.800 +1.98 -0.12", "O17 2.575 0.001 -4.628 -1.31 -0.35"]}, "references": {"Mg_Ga(-1)": "One Mg lies on a 6-fold site of Ga, with 6 O at 1.99 to 2.14 Å. The site of Ga that holds Mg is of kind 2 of 2, which has 6 O at 1.94 to 2.07 Å in the perfect crystal."}, "primitive_cell_Å": ["0.0000 3.0398 0.0000", "-1.3888 0.0000 5.6410", "6.1283 -1.5199 0.0022"], "supercell_matrix": [[-2, -2, -1], [-4, 1, 0], [1, -1, -2]], "nearest_image_Å": 12.6}, "run_times": ["r²SCAN relaxation in VASP, with core levels and a triplet's single point, 2 runs (170 to 171 atoms): 1,423 to 1,881 s each on 16 vCPUs (Intel Xeon).", "r²SCAN relaxation of the perfect cell in VASP, with core levels (170 atoms): 1,010 s on 16 vCPUs (AMD EPYC).", "r²SCAN single point in VASP, and its Bader charges in critic2, 3 runs (170 to 171 atoms): 502 to 828 s each on 16 vCPUs (AMD EPYC, Intel Xeon).", "r²SCAN single points without a core hole and with each, in VASP, from a semilocal warm-up, 4 runs (170 to 171 atoms): 1,485 to 2,215 s each on 16 vCPUs (AMD EPYC).", "HSE06 single point without a core hole, in VASP, from a semilocal warm-up, 3 runs (170 to 171 atoms): 2,408 to 3,511 s each on 16 vCPUs (AMD EPYC).", "HSE06 single point with a core hole, in VASP, from a semilocal warm-up, 9 runs (170 to 171 atoms): 2,048 to 2,977 s each on 16 vCPUs (AMD EPYC, Intel Xeon).", "PBEsol single points without a core hole and with each, in VASP, from a semilocal warm-up, 4 runs (170 to 171 atoms): 679 to 891 s each on 16 vCPUs (AMD EPYC, Intel Xeon).", "PBEsol single point without a core hole, in VASP, from a semilocal warm-up (170 atoms): 371 s on 16 vCPUs (AMD EPYC)."]}